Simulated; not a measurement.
{"guest": "Ni", "face": "ScSi(010)", "about": "Ni in place of Si, from the face inwards. That bears on whether it gathers at the face of a growing film of ScSi, or is buried in it. The face was cut from the crystal with a = 3.98, b = 9.87, c = 3.66 Å, with Sc outermost.", "method": "Plane-wave PAW DFT in VASP 6.6.1, with its usual datasets at 450 eV. rev-vdW-DF2 made the structures, from the proposals of the learned potential PET-MAD. RPBE, BEEF-vdW and r²SCAN+rVV10 are single points on those, with all lengths scaled to each one's own lattice. The face is an ideal one, in a small cell with no other defect, and energies are electronic unless they say otherwise. The slab is Sc24Si24, 12.5 Å thick with its lowest 16 atoms held, in a cell of 0.58 nm² by 26.1 Å. Its k-mesh is 3×3 for structures and 4×4 shifted for energies, which are extrapolated from a Gaussian smearing of 0.2 eV, and have a dipole correction. The slab's runs have no spin, and each state was tested for a magnet from one start in rev-vdW-DF2. Against rev-vdW-DF2's, lengths are +1.2% in RPBE, +0.1% in BEEF-vdW, +0.2% in r²SCAN+rVV10. The guest is counted from ferromagnetic solid Ni, and the atom that it replaces from solid Si, which needn't be in equilibrium with this compound.", "search": "One Si atom was replaced in each of 3 of its planes. At each site, PET-MAD relaxed 32 starts up to 1.5 Å off the site, and DFT the lowest one or two that stayed within 2.4 Å of it and left the other atoms on theirs. Any structure in which whole planes of the film had slid was set aside, even if lower, since these values are for the unfaulted film. The guest may be lower between the atoms, on top of the face, or where a neighbour has filled the site, none of which is sought here, and nor is any barrier.", "known_errors": ["Our check against measurements, mostly quoted ones, had only lone atoms in pure metals, with no halogen and only two on a lattice site. It added the interstitials' zero-point energies. For the deepest H's energy against the enthalpy of solution in the bulk, in 14 cases (H), rev-vdW-DF2 was off by a mean 0.11 eV (24% of their mean size), and by 21% in the changes between them, which met our mark. The first figure is 42% in RPBE, 52% in BEEF-vdW and 23% in r²SCAN+rVV10. For the face's state against the deepest, beside the enthalpy of segregation, in 15 cases (C, S, Si and H), rev-vdW-DF2 was off by a mean 0.29 eV (23% of their mean size), and by 56% in the changes between them, which missed our mark. The first figure is 25% in RPBE, 25% in BEEF-vdW and 30% in r²SCAN+rVV10. Those on a lattice site were off by 0.70 eV (50%) and 0.75 eV (79%), against measurements that we had marked beforehand as weak.", "In random samples, the differences between a case's states and tops moved by a mean 0.01 eV (1% of their mean size) and at most 0.10 eV, in 174 cases, with two more k-points each way in rev-vdW-DF2. Lone atoms' formation energies then moved by a mean 0.01 eV (1% of their mean size) and at most 0.14 eV, in 171 cases. The Bader charges' grid wasn't tested.", "Our DFT code, a second code with its own datasets, differed on the energies between states and tops by a mean 0.02 eV (1% of their mean size) and at most 0.14 eV, in 122 cases, and in r²SCAN+rVV10 by a mean 0.02 eV (1% of their mean size) and at most 0.15 eV, in 122 cases. It didn't repeat the formation energies.", "On lattice sites, a larger slab moved those differences in rev-vdW-DF2 by a mean 0.11 eV (13% of their mean size) and at most 0.53 eV, in 18 cases, and the formation energies by a mean 0.09 eV (5% of their mean size) and at most 0.59 eV, in 20 cases.", "Between the atoms, a larger slab moved those differences in rev-vdW-DF2 by a mean 0.08 eV (4% of their mean size) and at most 0.37 eV, in 9 cases, and the formation energies by a mean 0.05 eV (4% of their mean size) and at most 0.20 eV, in 9 cases.", "With three times the starts, on the same potential, 1 of 119 states and 1 of 15 tops were new or over 0.05 eV lower."], "sites": [{"site_under_the_outermost_atoms_Å": 0.4, "the_guest_lies": "in the site", "formation_energy_eV": {"rev-vdW-DF2": 0.67, "RPBE": 0.56, "BEEF-vdW": 0.65, "r²SCAN+rVV10": 0.72, "range": "0.16 eV, 25% of their mean size", "signs": "agree"}, "energy_over_that_at_5.4_Å_eV": {"rev-vdW-DF2": -0.21, "RPBE": -0.16, "BEEF-vdW": -0.2, "r²SCAN+rVV10": -0.21, "range": "0.05 eV, 26% of their mean size", "signs": "agree"}, "in_rev-vdW-DF2": {"move_off_the_site_Å": 0.17, "height_over_the_clean_face's_outermost_atoms_Å": -0.56, "nearest_neighbours_Å": {"Si": [2.33, 2.33], "Sc": [2.65, 2.65, 2.65, 2.65, 2.87, 2.87]}, "bader_charge_e": -1.56, "largest_move_of_a_film_atom_Å": 0.13, "it_and_its_neighbours_Å": "Ni 0.00 0.00 -0.56; Si 0.00 -1.82 -2.02; Si 0.00 1.82 -2.02; Sc -1.89 -1.76 0.03; Sc 1.89 -1.76 0.03; Sc -1.89 1.76 0.03; Sc 1.89 1.76 0.03; Sc -1.98 0.00 -2.63; Sc 1.98 0.00 -2.63"}}, {"site_under_the_outermost_atoms_Å": 2.1, "the_guest_lies": "in the site", "formation_energy_eV": {"rev-vdW-DF2": 0.64, "RPBE": 0.52, "BEEF-vdW": 0.61, "r²SCAN+rVV10": 0.67, "range": "0.15 eV, 25% of their mean size", "signs": "agree"}, "energy_over_that_at_5.4_Å_eV": {"rev-vdW-DF2": -0.24, "RPBE": -0.21, "BEEF-vdW": -0.23, "r²SCAN+rVV10": -0.27, "range": "0.06 eV, 25% of their mean size", "signs": "agree"}, "in_rev-vdW-DF2": {"move_off_the_site_Å": 0.19, "height_over_the_clean_face's_outermost_atoms_Å": -1.88, "nearest_neighbours_Å": {"Si": [2.34, 2.34], "Sc": [2.69, 2.69, 2.74, 2.74, 2.74, 2.74, 2.82]}, "bader_charge_e": -1.57, "largest_move_of_a_film_atom_Å": 0.11, "it_and_its_neighbours_Å": "Ni 0.00 0.00 -1.88; Si 0.00 1.86 -0.46; Si 0.00 -1.86 -0.46; Sc 1.96 0.00 -0.04; Sc -1.96 0.00 -0.04; Sc 1.93 -1.80 -2.64; Sc 1.93 1.80 -2.64; Sc -1.93 -1.80 -2.64; Sc -1.93 1.80 -2.64; Sc 0.00 0.00 -4.71"}}, {"site_under_the_outermost_atoms_Å": 5.4, "the_guest_lies": "in the site", "formation_energy_eV": {"rev-vdW-DF2": 0.88, "RPBE": 0.72, "BEEF-vdW": 0.85, "r²SCAN+rVV10": 0.94, "range": "0.22 eV, 26% of their mean size", "signs": "agree"}, "in_rev-vdW-DF2": {"move_off_the_site_Å": 0.07, "height_over_the_clean_face's_outermost_atoms_Å": -5.46, "nearest_neighbours_Å": {"Si": [2.34, 2.34], "Sc": [2.71, 2.71, 2.71, 2.71, 2.74, 2.89, 2.89]}, "bader_charge_e": -1.51, "largest_move_of_a_film_atom_Å": 0.1, "it_and_its_neighbours_Å": "Ni 0.00 0.00 -5.46; Si 0.00 -1.80 -6.95; Si 0.00 1.80 -6.95; Sc -1.93 1.80 -4.83; Sc -1.93 -1.80 -4.83; Sc 1.93 -1.80 -4.83; Sc 1.93 1.80 -4.83; Sc 0.00 0.00 -2.72; Sc -1.98 0.00 -7.57; Sc 1.98 0.00 -7.57"}}], "doubts": ["Some of these results are doubtful; see the notes after them."], "notes_on_the_results": {"doubts": ["The state at 5.4 Å may be a magnet, as its test with spin gave no usable energy."]}, "run_times": ["rev-vdW-DF2 single points on a crystal at several volumes in VASP, 3 runs (1 to 4 atoms): 356 to 665 s each on 16 vCPUs (AMD EPYC).", "RPBE single points on a crystal at several volumes in VASP, 3 runs (1 to 4 atoms): 23 to 237 s each on 16 vCPUs (AMD EPYC).", "BEEF-vdW single points on a crystal at several volumes in VASP, 3 runs (1 to 4 atoms): 380 to 801 s each on 16 vCPUs (AMD EPYC, Intel Xeon).", "r²SCAN+rVV10 single points on a crystal at several volumes in VASP, 3 runs (1 to 4 atoms): 106 to 716 s each on 16 vCPUs (AMD EPYC, Intel Xeon).", "a search with the learned potential PET-MAD, 4 runs (48 atoms): 34 to 39 s each on 16 vCPUs (AMD EPYC, Intel Xeon).", "rev-vdW-DF2 relaxation of a slab in VASP, with the learned potential PET-MAD choosing the steps, 5 runs (48 atoms): 479 to 656 s each on 16 vCPUs (AMD EPYC, Intel Xeon).", "rev-vdW-DF2 single point on a slab in VASP, with Bader's charges by critic2, 4 runs (48 atoms): 404 to 707 s each on 16 vCPUs (AMD EPYC, Intel Xeon).", "RPBE, BEEF-vdW and r²SCAN+rVV10 single points on a slab in VASP, 4 runs (48 atoms): 854 to 3,017 s each on 16 vCPUs (AMD EPYC, Intel Xeon).", "rev-vdW-DF2 test for spin in VASP, 4 runs (48 atoms): 1,050 to 2,167 s each on 16 vCPUs (AMD EPYC, Intel Xeon)."]}